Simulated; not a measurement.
{"formula": "AgF", "space_group": "Pm-3m", "property": "shifts of the vibrations at Γ with pressure", "method": {"name": "harmonic modes at Γ, from force constants by perturbation theory in r²SCAN, in cells with 2% less and more volume, with the shape and atoms relaxed", "program": "The DFT code, with our own scripts for the modes and their slopes", "known_error": "In our only test on a metal, Sb, the slope was nearly twice the measured one, while in 14 insulators without moments, half of 62 measured slopes, all under 10 cm⁻¹ per GPa, were met within 0.4."}, "notes": ["A Grüneisen parameter is −d ln ν/d ln V, and a slope is that times the frequency over the bulk modulus, both at zero pressure and 0 K.", "In our tests, two codes' Grüneisen parameters differed by up to 0.15 for lines above 170 cm⁻¹, and mostly by up to 0.4 for those from 90 to 150, and none under 90 was compared. For a line near 90 cm⁻¹ that pressure softens fast, they were −5.9 and −4.4.", "In our tests on 20 non-magnetic metals in r²SCAN, 1.5 times the k-points along each axis changed the highest line's Grüneisen parameter by 3% or less in 18, and by 10 and 14% in the other two.", "The k-points can move a metal's low modes far: in our tests a denser mesh raised one by half in one metal, and made a large imaginary one real in another.", "Wavevectors q are in the reciprocal axes of the conventional cell.", "The remaining notes are on the crystal's structure and ground state.", "r²SCAN puts Cu's and Ag's filled d levels too high, so such a compound's gap is typically 1 to 2 eV too narrow, and can close."], "caution": "Some of these results are doubtful; see the notes after them.", "values": {"highest_mode_slope_cm-1_per_GPa": 7.1, "highest_mode_gruneisen_parameter": 4.4, "least_gruneisen_parameter_of_modes_from_50_cm-1": 4.4, "modes": [{"frequency_cm-1": 152, "symmetry": "T1u", "allowed_in": "infrared", "gruneisen_parameter": 4.4, "slope_cm-1_per_GPa": 7.1, "kinetic_energy_and_motion": "F 85%"}], "bulk_modulus_GPa": 94}, "measured": ["Measured: bulk modulus 110 GPa (8-coordinate, high-pressure phase)."], "structure": {"cell": {"a": 2.976}, "sites": [["Ag", "1a", 0, 0, 0], ["F", "1b", 0.5, 0.5, 0.5]], "relaxed_in": "r²SCAN", "starting_structure": "a calculated one from the Materials Cloud three-dimensional crystals database, as copied in the data set Massive Atomic Diversity"}, "ground_state": {"method": "r²SCAN", "program": "dft", "energy_above_hull_meV_per_atom": 14, "magnetic_order": "none"}, "notes_on_the_results": {"notes": ["If it's really a metal, free electrons largely hide the infrared lines.", "Its harmonic spectrum, by frozen waves, leaves it unsettled whether any mode is imaginary. The lowest came out at 8i cm⁻¹ at q = (1/8, 1/8, 0).", "The remaining notes are on the crystal's structure and ground state.", "The crystal lies 14 meV per atom above another structure of this formula, one from our own calculations in space group P6_3/mmc."]}, "run_times": {"this_property": ["r²SCAN relaxation in a fixed cell, 3 runs (2 atoms, 8,788 k-points, 1 step): 7 to 8 s each on 4 vCPUs (AMD EPYC), summing to 22 s.", "r²SCAN DFPT Γ-point phonons with their ground state, 3 runs (2 atoms, 8,788 k-points): 23 to 24 s each on 16 vCPUs (AMD EPYC), summing to 70 s.", "Together these used 20 vCPU-minutes."]}}